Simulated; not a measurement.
{"formula": "Ra2PbO4", "space_group": "I4/mmm", "property": "relaxed structure and formation energy", "method": {"name": "r²SCAN", "program": "dft", "known_error": "On oxides and halides in our tests, it missed measured formation enthalpies by 0.07 eV per atom and volumes by 1% on average."}, "notes": ["A learned potential took the relaxation's first steps, and DFT finished it. No distortion of lower symmetry was looked for, except any that an order of spins or orbitals brings, so the crystal may be unstable against one.", "The values with spin–orbit coupling rest on a further run, with no atom moved. All the others leave it out. In our tests on four compounds of Pb, formation energies lay 0.12 eV per atom below measured enthalpies on average without the coupling, and 0.03 below with it.", "The hull is built from a list of measured and predicted phases of these elements, in the same method. Most of those were relaxed by a learned potential and then loosely by DFT, which in a few left the potential's cell as it was.", "Without spin–orbit coupling, which lowers free atoms of Tl, Pb, Bi and Po, the cohesive energy is too high.", "A label such as O1 counts that element's sites, in the structure's order.", "The formation energy is relative to bcc Ra, fcc Pb and O₂ molecules.", "Rough estimates, from structures that learned potentials relaxed, put some other structures of this formula higher, and DFT didn't calculate them.", "Nearly all the compounds of Ra from which the hull is built are copies of like elements' compounds, so a missing competing phase is likelier than usual.", "Radium has no stable isotope, so this crystal is radioactive.", "The gap in r²SCAN is typically 20 to 30% too narrow, by our tests."], "values": {"formation_energy_eV_per_atom": -2.123, "energy_above_hull_meV_per_atom": 0, "cohesive_energy_eV_per_atom": 4.57, "band_gap_eV": 1.55, "gap_is_direct": false, "least_direct_gap_eV": 2.02, "density_g_per_cm3": 9.16, "volume_Å3_per_atom": 18.73, "magnetic_order": "none", "formation_energy_with_spin_orbit_eV_per_atom": -2.088, "band_gap_with_spin_orbit_eV": 1.49, "least_direct_gap_with_spin_orbit_eV": 1.96, "dimensions_of_bonding": 3, "is_polar": false, "nearest_neighbours_Å": {"Pb–O": 2.16, "Ra–O": 2.7}, "neighbours": {"Ra": "9 O (1 at 2.70, 4 at 2.95 and 4 at 3.10 Å)", "Pb": "6 O (2 at 2.16 and 4 at 2.19 Å) [PbO₆ octahedron]", "O1": "2 Pb at 2.19 Å (180° apart) and 4 Ra at 2.95 Å", "O2": "1 Pb at 2.16 Å and 5 Ra (1 at 2.70 and 4 at 3.10 Å)"}, "shortest_distances_of_other_pairs_Å": {"Ra–Pb": 3.67, "Ra–Ra": 3.94}, "lowest_mixture_of_other_formulas": [{"formula": "Ra3Pb2O7", "space_group": "Cmcm", "share_of_atoms": 0.686, "formation_energy_eV_per_atom": -2.011, "structure_is_by_analogy": true}, {"formula": "Ra4PbO6", "space_group": "R-3c", "share_of_atoms": 0.314, "formation_energy_eV_per_atom": -2.259, "structure_is_by_analogy": true}], "energy_above_that_mixture_meV_per_atom": -34}, "structure": {"cell": {"a": 4.38, "c": 13.673}, "sites": [["Ra", "4e", 0, 0, 0.3558], ["Pb", "2a", 0, 0, 0], ["O", "4c", 0, 0.5, 0], ["O", "4e", 0, 0, 0.1579]], "relaxed_in": "r²SCAN", "before_relaxation": {"source": "a guess, made by putting other elements into another crystal's structure, with its cell estimated from like compounds, by learned potentials and a fit to DFT's volumes", "space_group": "I4/mmm", "cell": {"a": 4.44, "c": 13.608}, "sites": [["Ra", "4e", 0, 0, 0.3561], ["Pb", "2a", 0, 0, 0], ["O", "4c", 0, 0.5, 0], ["O", "4e", 0, 0, 0.1617]]}}, "notes_on_the_results": {"notes": ["Through its 9 O, Ra shares faces with 5 Ra and 4 Pb, edges with 4 Ra, and corners with 8 Ra and 1 Pb. Through its 6 O, Pb shares faces with 8 Ra, and corners with 2 Ra and 4 Pb (Pb–O–Pb 180°).", "The relaxed crystal is itself among the listed phases, one built by analogy with a form of Ba₂PbO₄.", "No moments survive from a start with parallel spins.", "The band gap is indirect, from the zone-boundary point k = (0.5, 0.5, 0) to Γ. The least direct gap lies at a point near k = (0.06, 0, 0). Here k is in the reciprocal axes of the conventional cell."]}, "run_times": {"relaxation_and_ground_state": ["The learned potential PET-MAD, first guess at the structure, which DFT may not use (7 atoms): 18 s on 4 vCPUs (AMD EPYC).", "r²SCAN single point, 3 runs (7 atoms): from 4 s (75 k-points) to 13 s (75 k-points, spin-polarised) on 4 vCPUs, summing to 27 s.", "r²SCAN relaxation (7 atoms, 75 k-points, 7 steps): 14 s on 4 vCPUs (AMD EPYC).", "r²SCAN single point with band energies, 4 runs (7 atoms, 64 k-points): from 5 s (bands at 15 k-points) to 11 s (bands at 54 k-points) on 4 vCPUs, summing to 28 s.", "r²SCAN+SOC single point with band energies (7 atoms, 75 k-points, bands at 10 k-points): 27 s on 4 vCPUs (AMD EPYC).", "Together these used 7.6 vCPU-minutes."]}}